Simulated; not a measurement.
{"formula": "CuSeS", "space_group": "P2/m", "property": "band gap", "method": {"name": "HSE06, without phonons or spin–orbit coupling", "program": "dft", "known_error": "In our tests HSE06 closed several narrow gaps, of up to 0.3 eV, and an optical one of 0.75 eV. A zero can also be false where the real crystal has a lower symmetry."}, "notes": ["The calculation keeps the crystal's symmetry, so it could miss a gap that needs orbitals or charges to order, or atoms to pair."], "values": {"band_gap_eV": 0.0}, "measured": ["Measured on CuSSe (phase not stated): band gap 0 eV (a metal, no gap)."], "structure": {"cell": {"a": 4.843, "b": 3.679, "c": 6.088, "beta": 90.13}, "sites": [["Cu", "1a", 0, 0, 0], ["Cu", "1h", 0.5, 0.5, 0.5], ["Se", "2m", 0.1879, 0, 0.383], ["S", "2n", 0.3289, 0.5, 0.9013]], "relaxed_in": "r²SCAN", "starting_structure": "a calculated one from the Open Quantum Materials Database"}, "ground_state": {"method": "r²SCAN", "program": "dft", "energy_above_hull_meV_per_atom": 56, "band_gap_eV": 0.0, "magnetic_order": "none"}, "run_times": {"this_property": ["HSE06 single point with band energies (6 atoms, 144 k-points, bands at 6 k-points): 38 s on 16 vCPUs (Intel Xeon).", "HSE06 single point (6 atoms, 144 k-points): 8 s on 16 vCPUs (AMD EPYC).", "Together these used 12 vCPU-minutes."]}}